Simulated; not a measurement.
{"formula": "HoAl3", "space_group": "R-3m", "property": "relaxed structure and formation energy", "method": {"name": "r²SCAN", "program": "our DFT code", "known_error": "On compounds of trivalent lanthanides with 4f in the core in our tests, it missed measured volumes by 1.5% and five formation enthalpies by 0.1 eV per atom on average. Its competing phases and elements may have used any of our builds. Put on one zero, their energies agreed within 0.13 meV per atom in nine of ten, but about one magnetic run in fifty ended in another state."}, "notes": ["A learned potential took the relaxation's first steps, and DFT finished it. No distortion of lower symmetry was looked for, except any that an order of spins or orbitals brings, so the crystal may be unstable against one.", "The hull is built from a list of measured and predicted phases of these elements, in the same method. Most of those were relaxed by a learned potential and then loosely by DFT, which in a few left the potential's cell as it was.", "The states at the Fermi level are averaged over about 0.1 eV.", "A label such as Ho1 counts that element's sites, in the structure's order.", "The formation energy is relative to hcp Ho (taken without spin, though weak 5d moments would lower that metal by about 20 meV per atom in r²SCAN with 4f frozen) and fcc Al.", "The relaxed crystal is itself among the listed phases, one from the Materials Project.", "Ho is calculated as trivalent, with its 4f electrons held in the core, so their moment and levels are left out. Its PAW file is pslibrary's, regenerated with an added f projector that was set by agreement with VASP.", "Holding 4f in the core leaves false steps in formation energy from one lanthanide to the next. The energy above the hull mostly cancels these steps. A frozen 4f shell overstates the lanthanides' contraction."], "structure": {"cell": {"a": 6.052, "c": 35.683}, "sites": [["Ho", "3a", 0, 0, 0], ["Ho", "6c", 0, 0, 0.131], ["Ho", "6c", 0, 0, 0.4001], ["Al", "9e", 0.5, 0, 0], ["Al", "18h", 0.1495, 0.8505, 0.7328], ["Al", "18h", 0.1638, 0.8362, 0.1998]], "relaxed_in": "r²SCAN", "before_relaxation": {"source": "a calculated one from the Materials Project", "space_group": "R-3m", "cell": {"a": 6.051, "c": 35.664}, "sites": [["Ho", "3a", 0, 0, 0], ["Ho", "6c", 0, 0, 0.1311], ["Ho", "6c", 0, 0, 0.4], ["Al", "9e", 0.5, 0, 0], ["Al", "18h", 0.1495, 0.8505, 0.7329], ["Al", "18h", 0.1642, 0.8358, 0.1998]]}}, "values": {"formation_energy_eV_per_atom": -0.467, "energy_above_hull_meV_per_atom": 0, "band_gap_eV": 0.0, "states_at_fermi_level_per_eV_per_atom": 0.27, "unenhanced_sommerfeld_coefficient_mJ_per_K2_per_mol_of_atoms": 0.64, "density_g_per_cm3": 5.41, "volume_Å3_per_atom": 18.87, "magnetic_order_without_4f_moments": "none", "dimensions_of_bonding": 3, "is_polar": false, "nearest_neighbours_Å": {"Al–Al": 2.71, "Ho–Al": 2.95}, "neighbours": {"Ho1": "12 Al (6 at 3.03 and 6 at 3.05 Å) [cuboctahedron]", "Ho2": "12 Al (3 at 3.00, 3 at 3.01 and 6 at 3.03 Å) [cuboctahedron]", "Ho3": "12 Al (3 at 2.95, 3 at 2.97 and 6 at 3.03 Å) [anticuboctahedron]", "Al1": "8 Al (4 at 2.89 and 4 at 3.03 Å) and 4 Ho (2 at 2.95 and 2 at 3.03 Å) [cuboctahedron]", "Al2": "6 Al (2 at 2.71, 2 at 2.89 and 2 at 2.91 Å) and 4 Ho (1 at 3.01, 2 at 3.03 and 1 at 3.05 Å)", "Al3": "8 Al at 2.91 to 3.08 Å and 4 Ho (1 at 2.97, 1 at 3.00 and 2 at 3.03 Å) [cuboctahedron]"}, "lowest_mixture_of_other_formulas": [{"formula": "HoAl4", "space_group": "Imma", "share_of_atoms": 0.625, "formation_energy_eV_per_atom": -0.363, "structure_is_by_analogy": true}, {"formula": "HoAl2", "space_group": "Fd-3m", "share_of_atoms": 0.375, "formation_energy_eV_per_atom": -0.586, "structure_is_from": "the Materials Project"}], "energy_above_that_mixture_meV_per_atom": -20}, "measured": ["The measured magnetic order is antiferromagnetic, down to 2 K, by magnetic susceptibility, on an arc-melted polycrystal (Yamamoto et al., arXiv:2208.04027, 2022). The calculation holds the 4f electrons of Ho in the core, and so leaves out their moments.", "The measured Néel temperature is 9.8 K, by magnetic susceptibility, on an arc-melted polycrystal (Yamamoto et al., arXiv:2208.04027, 2022). The calculation holds the 4f electrons of Ho in the core, and so leaves out their moments.", "A real order can be non-collinear, or repeat over a longer distance than any of the few arrangements that are calculated.", "Measured on HoAl3 (cubic, Pm-3m): density 5.324 g/cm³ (X-ray density).", "Measured on HoAl3 (hexagonal): density 5.372 g/cm³ (X-ray density)."], "notes_on_the_results": {"notes": ["Another structure of this formula, one from the Materials Project in space group P6_3/mmc, lies 2 meV per atom below the crystal, which counts as a tie, and its volume is about 2% larger.", "No moments survive from a start with parallel spins.", "Its electrons could fill whole bands, but these overlap the next by at least 1.45 eV."]}, "run_times": {"relaxation_and_ground_state": ["The learned potential PET-OMat, first guess at the structure, which DFT may not use (20 atoms): 12 s on 4 vCPUs (Intel Xeon).", "Our DFT code, r²SCAN single point, 2 runs (20 atoms): 9 s (100 k-points, light settings) and 22 s (32 k-points, spin-polarised) on 4 vCPUs (AMD EPYC).", "Our DFT code, r²SCAN single point, 2 runs (20 atoms): 9 s (256 k-points) and 10 s (100 k-points, spin-polarised, light settings) on 16 vCPUs (AMD EPYC).", "Our DFT code, r²SCAN relaxation (20 atoms, 108 k-points, 4 steps): 8 s on 16 vCPUs (AMD EPYC).", "Our DFT code, r²SCAN single point with band energies (20 atoms, 196 k-points, bands at 94 k-points): 16 s on 16 vCPUs (AMD EPYC).", "Together these used 14 vCPU-minutes."]}}